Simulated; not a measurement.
{"formula": "KNa2At3", "space_group": "I4/mmm", "property": "electric field gradients and quadrupole couplings", "method": {"name": "r²SCAN+rVV10", "program": "dft", "known_error": "In our tests on 74 crystals, 83 quadrupole couplings of various elements lay typically 10% from the measured ones, and within 25% four times in five, though small ones can be far off."}, "notes": ["The gradients are for atoms at rest. Vzz is the tensor's principal value of largest size. A coupling is the size of eQVzz/h, for the isotope's tabulated quadrupole moment Q (Stone, IAEA, INDC(NDS)-0833, 2021). A site's number counts its element's sites in the structure's order.", "Spin–orbit coupling is left out, which can move the gradients at and beside At. In our tests it moved some heavy elements' by next to nothing, and Bi's in Bi₂Se₃ by over half.", "We haven't compared a gradient at At1 and At2 with measurement, so the known error doesn't cover it.", "The remaining notes are on the crystal's structure and ground state.", "Nearly all the compounds of At from which the hull is built are copies of like elements' compounds, so a missing competing phase is likelier than usual.", "Spin–orbit coupling, left out unless a result names it, is strong in At. In our r²SCAN tests it raised four astatides' formation energies by 0.2 eV per At atom, lowered KAtF₄'s by as much, and narrowed the astatides' gaps by up to 0.9 eV.", "The gap in r²SCAN+rVV10 is typically 20 to 30% too narrow, by our tests.", "With spin–orbit coupling a gap in r²SCAN+rVV10 is usually too narrow, so it needn't be nearer the real one than the gap without."], "values": {"sites": {"K": {"Vzz_1e21_V_per_m2": 0.36, "asymmetry": 0.0, "isotope": "39K", "quadrupole_coupling_size_MHz": 0.529, "highest_NQR_line_MHz": 0.265}, "Na": {"Vzz_1e21_V_per_m2": -0.177, "asymmetry": 0.0, "Vzz_axis": "along c (towards a neighbouring At)", "isotope": "23Na", "quadrupole_coupling_size_MHz": 0.446, "highest_NQR_line_MHz": 0.223}, "At1": {"Vzz_1e21_V_per_m2": 19.8, "asymmetry": 0.0}, "At2": {"Vzz_1e21_V_per_m2": -7.97, "asymmetry": 0.0}}}, "structure": {"cell": {"a": 4.837, "c": 20.273}, "sites": [["K", "2a", 0, 0, 0], ["Na", "4e", 0, 0, 0.3332], ["At", "2b", 0, 0, 0.5], ["At", "4e", 0, 0, 0.1726]], "relaxed_in": "r²SCAN+rVV10", "starting_structure": "a guess, made by putting other elements into another crystal's structure, with its cell estimated from like compounds, by learned potentials and a fit to DFT's volumes"}, "ground_state": {"method": "r²SCAN+rVV10", "program": "dft", "energy_above_hull_meV_per_atom": 22, "magnetic_order": "none"}, "run_times": {"this_property": ["r²SCAN+rVV10 single point with electric field gradients (6 atoms, 243 k-points): 17 s on 4 vCPUs (Intel Xeon)."]}}